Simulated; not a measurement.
{"material": "RuAl(110) on Mo-ended SrMoO₃(001) (cubic perovskite structure)", "family": "metal films on ceramics with which they would react", "design": {"metal": "RuAl(110)", "substrate": "SrMoO3(001):Mo"}, "interface": "RuAl(110) on Mo-ended SrMoO₃(001) (cubic perovskite structure)", "metal_structure": "caesium chloride", "model": "A clean film on a clean face, at 0 K. It is strained to a common cell with at least six of its atoms to a layer, and never to a smaller one or a multiple of that, even where the two lattices match, so it usually meets the face at many different sites. The work of adhesion is the work to part them, or twice the metal's surface energy if that is less. The contact angle follows from it by the Young–Dupré equation.", "method": "r²SCAN+rVV10 with PAW at 450 eV, in the DFT code. The learned potential PET-MAD searched for the face's reconstruction and the film's placing, and DFT relaxed the lowest that it found, with the ceramic's lower half held and the film's outer layers rigid. There is no dipole correction. Each material's crystal and surface energy, and an insulator's band edges, were calculated once beforehand, and aren't among this design's timed runs.", "check_against_measurements": {"summary": "This method failed its check. On 45 pairs that would react, changes in the work of adhesion were 1.3 J/m² from those of liquid drops, mostly read at second hand, where 0.45 was allowed and predicting none gives 0.94. Under half of the large changes had the right sign. The drops' works were divided by 0.78, for temperature. A real drop lies on the products of its reaction, while this film lies on the unreacted crystal. The angle was not scored, and the height and any barrier are unchecked.", "properties": {}}, "warnings": ["This face's ending names its highest atoms, or an ionic crystal's highest cation, which needn't make up its whole outer plane.", "The film is perfectly ordered, and none of its elements is let gather at a face. Its contact angle is only formal."], "caution": "Some of these results are doubtful; see the notes after them.", "work_of_adhesion_J_per_m2": 2.27, "work_to_part_J_per_m2": 2.27, "work_to_part_before_sides_relax_J_per_m2": 3.56, "work_to_part_by_PET_MAD_J_per_m2": 2.08, "given_back_as_sides_relax_J_per_m2": {"film": 0.56, "ceramic": 0.72}, "contact_angle_degrees": 99, "metal_surface_energy_J_per_m2": 2.7, "ceramic_surface_energy_mean_of_both_faces_J_per_m2": 1.56, "first_layer_above_highest_ceramic_atom_angstrom": 2.15, "first_layer_to_nearest_ceramic_atom": {"Al–Sr": {"least_angstrom": 4.33, "mean_angstrom": 4.68, "film_atoms": 4, "film_atoms_near_the_least": 3, "near_means_within_angstrom": 0.35}, "Al–O": {"least_angstrom": 3.14, "mean_angstrom": 3.21, "film_atoms": 4, "film_atoms_near_the_least": 4, "near_means_within_angstrom": 0.35}, "Al–Mo": {"least_angstrom": 2.57, "mean_angstrom": 2.92, "film_atoms": 4, "film_atoms_near_the_least": 3, "near_means_within_angstrom": 0.35}, "Ru–Sr": {"least_angstrom": 4.32, "mean_angstrom": 4.32, "film_atoms": 4, "film_atoms_near_the_least": 4, "near_means_within_angstrom": 0.35}, "Ru–O": {"least_angstrom": 2.14, "mean_angstrom": 2.15, "film_atoms": 4, "film_atoms_near_the_least": 4, "near_means_within_angstrom": 0.35}, "Ru–Mo": {"least_angstrom": 2.66, "mean_angstrom": 2.67, "film_atoms": 4, "film_atoms_near_the_least": 4, "near_means_within_angstrom": 0.35}}, "in_the_top_angstrom_of_a_cell_of_the_bare_face": "2 O and 1 Mo", "area_angstrom2": 47.1, "film_principal_strains": [-0.0021, -0.0592], "angle_as_laid_between_film_shortest_in_plane_bond_and_face_shortest_repeat_degrees": 11.3, "k_mesh": [5, 3, 1], "crystals": ["SrMoO₃ is indexed in Pm-3m, with a = 3.961 Å, as DFT relaxed it. It started from the Materials Project's entry mp-18747, which PET-MAD relaxed first.", "RuAl is indexed in Pm-3m, with a = 2.977 Å, as DFT relaxed it. It started from the Crystallography Open Database's entry 1527371, which PET-MAD relaxed first."], "structure_relaxed_by_PET_MAD": {"cell_angstrom": [[3.961, 3.961, 0.0], [-7.922, 3.961, 0.0], [0.0, 0.0, 29.734]], "elements": ["Sr", "Sr", "Sr", "O", "O", "O", "Mo", "Mo", "Mo", "O", "O", "O", "O", "O", "O", "Sr", "Sr", "Sr", "O", "O", "O", "Mo", "Mo", "Mo", "O", "O", "O", "O", "O", "O", "Sr", "Sr", "Sr", "O", "O", "O", "Mo", "Mo", "Mo", "O", "O", "O", "O", "O", "O", "Al", "Al", "Al", "Al", "Ru", "Ru", "Ru", "Ru", "Al", "Al", "Al", "Al", "Ru", "Ru", "Ru", "Ru", "Al", "Al", "Al", "Al", "Ru", "Ru", "Ru", "Ru", "Al", "Al", "Al", "Al", "Ru", "Ru", "Ru", "Ru"], "positions_angstrom": [[-1.969, 5.946, 5.728], [-5.93, 5.946, 5.728], [-1.969, 1.985, 5.728], [-3.965, 3.96, 5.5], [3.957, 3.96, 5.5], [-0.004, 3.96, 5.5], [-3.962, 3.962, 7.504], [-0.0, 0.001, 7.504], [-0.0, 3.962, 7.504], [-1.981, 3.962, 7.519], [-5.942, 3.962, 7.519], [1.98, 3.962, 7.519], [-3.961, 5.942, 7.52], [0.0, 1.981, 7.52], [-3.961, 1.981, 7.52], [-1.98, 5.941, 9.514], [1.98, 1.98, 9.514], [-1.98, 1.98, 9.514], [-3.961, 3.961, 9.514], [0.0, 0.0, 9.514], [-0.0, 3.961, 9.514], [-3.948, 3.95, 11.491], [-0.013, 0.014, 11.49], [0.001, 3.962, 11.475], [-1.969, 3.966, 11.436], [-5.941, 3.963, 11.521], [1.972, 3.96, 11.435], [-3.958, 5.942, 11.521], [0.005, 1.992, 11.433], [-3.958, 1.971, 11.435], [-1.932, 5.897, 13.532], [-5.993, 5.991, 13.529], [-1.984, 1.983, 13.668], [-3.792, 3.796, 13.439], [-8.089, 4.137, 13.437], [0.004, 3.963, 13.539], [-4.008, 4.016, 15.46], [-7.874, 3.918, 15.454], [0.002, 3.965, 15.637], [-1.987, 4.024, 15.521], [-5.94, 3.967, 15.033], [1.993, 3.917, 15.525], [-3.962, 5.947, 15.029], [0.053, 1.976, 15.522], [-4.005, 1.996, 15.524], [-2.946, 6.93, 17.86], [-5.937, 9.919, 18.015], [-1.003, 8.947, 17.861], [-7.916, 7.939, 18.186], [-2.417, 4.422, 17.571], [-5.495, 7.493, 17.578], [-0.44, 6.398, 17.571], [-3.512, 9.479, 17.57], [-1.493, 5.475, 19.925], [-4.438, 8.421, 19.876], [0.485, 7.457, 19.875], [-6.421, 6.442, 19.925], [-3.957, 5.958, 19.941], [-6.914, 8.942, 20.065], [-1.977, 7.939, 19.941], [-4.96, 10.899, 20.064], [-2.965, 6.947, 22.129], [-5.936, 9.917, 22.129], [-0.985, 8.927, 22.129], [-7.916, 7.937, 22.129], [-2.47, 4.471, 22.129], [-5.441, 7.442, 22.129], [-0.49, 6.452, 22.129], [-3.46, 9.422, 22.129], [-1.48, 5.461, 24.234], [-4.451, 8.432, 24.234], [0.501, 7.442, 24.234], [-6.431, 6.452, 24.234], [-3.956, 5.956, 24.234], [-6.926, 8.927, 24.234], [-1.975, 7.937, 24.234], [-4.946, 10.908, 24.234]]}, "structure_relaxed_by_DFT": {"cell_angstrom": [[3.961, 3.961, 0.0], [-7.922, 3.961, 0.0], [0.0, 0.0, 29.734]], "elements": ["Sr", "Sr", "Sr", "O", "O", "O", "Mo", "Mo", "Mo", "O", "O", "O", "O", "O", "O", "Sr", "Sr", "Sr", "O", "O", "O", "Mo", "Mo", "Mo", "O", "O", "O", "O", "O", "O", "Sr", "Sr", "Sr", "O", "O", "O", "Mo", "Mo", "Mo", "O", "O", "O", "O", "O", "O", "Al", "Al", "Al", "Al", "Ru", "Ru", "Ru", "Ru", "Al", "Al", "Al", "Al", "Ru", "Ru", "Ru", "Ru", "Al", "Al", "Al", "Al", "Ru", "Ru", "Ru", "Ru", "Al", "Al", "Al", "Al", "Ru", "Ru", "Ru", "Ru"], "positions_angstrom": [[-1.969, 5.946, 5.728], [-5.93, 5.946, 5.728], [-1.969, 1.985, 5.728], [-3.965, 3.96, 5.5], [3.957, 3.96, 5.5], [-0.004, 3.96, 5.5], [-3.962, 3.962, 7.504], [-0.0, 0.001, 7.504], [-0.0, 3.962, 7.504], [-1.981, 3.962, 7.519], [-5.942, 3.962, 7.519], [1.98, 3.962, 7.519], [-3.961, 5.942, 7.52], [0.0, 1.981, 7.52], [-3.961, 1.981, 7.52], [-1.98, 5.941, 9.514], [1.98, 1.98, 9.514], [-1.98, 1.98, 9.514], [-3.961, 3.961, 9.514], [0.0, 0.0, 9.514], [0.0, 3.961, 9.514], [-3.949, 3.949, 11.47], [-0.013, 0.013, 11.47], [-0.001, 3.961, 11.452], [-1.974, 3.96, 11.424], [-5.942, 3.962, 11.495], [1.972, 3.962, 11.423], [-3.961, 5.942, 11.496], [-0.002, 1.988, 11.424], [-3.96, 1.974, 11.423], [-1.945, 5.91, 13.495], [-5.977, 5.981, 13.495], [-1.98, 1.984, 13.616], [-3.834, 3.834, 13.404], [-8.049, 4.09, 13.404], [0.001, 3.965, 13.491], [-4.022, 4.027, 15.436], [-7.863, 3.904, 15.436], [-0.001, 3.966, 15.569], [-1.982, 4.024, 15.451], [-5.942, 3.966, 14.985], [1.981, 3.908, 15.453], [-3.963, 5.945, 14.98], [0.058, 1.983, 15.452], [-4.02, 1.986, 15.451], [-2.952, 6.927, 17.8], [-5.939, 9.913, 17.95], [-1.003, 8.939, 17.801], [-7.919, 7.933, 18.138], [-2.401, 4.417, 17.52], [-5.516, 7.486, 17.526], [-0.443, 6.373, 17.52], [-3.515, 9.492, 17.518], [-1.497, 5.473, 19.883], [-4.435, 8.411, 19.827], [0.479, 7.457, 19.827], [-6.419, 6.434, 19.882], [-3.958, 5.954, 19.875], [-6.912, 8.941, 19.994], [-1.978, 7.934, 19.875], [-4.966, 10.888, 19.994], [-2.967, 6.945, 22.054], [-5.938, 9.915, 22.054], [-0.987, 8.925, 22.054], [-7.918, 7.935, 22.054], [-2.472, 4.469, 22.054], [-5.443, 7.44, 22.054], [-0.492, 6.45, 22.054], [-3.462, 9.42, 22.054], [-1.482, 5.459, 24.159], [-4.453, 8.43, 24.159], [0.499, 7.44, 24.159], [-6.433, 6.45, 24.159], [-3.958, 5.954, 24.159], [-6.928, 8.925, 24.159], [-1.977, 7.935, 24.159], [-4.948, 10.906, 24.159]]}, "notes_on_the_results": {"known_limit": "The work to part is the strained film's, while the metal's surface energy is the unstrained one. The contact angle, the cap on the work of adhesion and any interface energy therefore mix the two, and may be biased where the strain changes the film's area by over 5%, as it does in this cell. The size of that bias wasn't calculated. There is no Hubbard U, and no spin unless the metal is a magnet, so the oxide's metal ions at the cut face may be poorly described. ", "warnings": ["By PET-MAD's energies of known phases, these two would react, by 0.36 eV an atom. This is their contact before any new phase has grown."]}, "run_times": ["search of a film's placings with PET-MAD (77 atoms): 94 s on 16 vCPUs (AMD EPYC).", "r²SCAN+rVV10 relaxation of a slab, 5 runs (32 to 77 atoms): 90 to 364 s each on 16 vCPUs (AMD EPYC, Intel Xeon)."]}